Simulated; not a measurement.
{"formula": "W2Mo5", "space_group": "C2/m", "property": "optical response and colour of a metal", "method": {"name": "r²SCAN", "program": "dft", "known_error": "In our tests on 21 metals, its reflectance near 633 nm missed the measured one by 4 percentage points in the median, but by 19 to 28 in copper, TiN and AuAl₂, and in an earlier test by 38 in VN."}, "notes": ["The spectrum is that of independent particles, without local fields or spin–orbit coupling. The free electrons' damping isn't calculated, but taken as 0.1 eV. The transitions between bands are smeared by 0.1 eV, and their lifetimes, which would smooth peaks and dips, are left out.", "A reflectance is a flat surface's at normal incidence, and the colour is that of its mirror reflection in daylight. They and ε are means over polarisations. The film is free-standing and has that mean ε, and the sunlight is AM1.5G. The sphere is far smaller than the wavelength, and a value for a range is a mean over photon energy.", "The lowest plasmon is taken as the first energy at which ε₁ rises through zero with an ε₂ under 2, or under 5 if that zero is sharp. The strongest peak of energy loss can lie far higher. Over 8 eV ε₁ often grazes zero, so the plasmon can be many eV wide, and another zero could have counted. Its energy hasn't been tested against measurement."], "structure": {"cell": {"a": 9.981, "b": 3.156, "c": 7.057, "beta": 98.18}, "sites": [["W", "4i", 0.4284, 0, 0.2858], ["Mo", "2a", 0, 0, 0], ["Mo", "4i", 0.1427, 0, 0.4281], ["Mo", "4i", 0.2858, 0, 0.8572]], "relaxed_in": "r²SCAN", "starting_structure": "a guess, made by putting other elements into another crystal's structure, and relaxing or resizing it with learned potentials"}, "values": {"unscreened_plasma_energy_of_free_electrons_eV": 7.68, "least_unscreened_plasma_energy_over_polarisations_eV": 7.58, "polarisation_of_plasmon_and_onset": "none, as they are those of the mean ε", "lowest_plasmon_eV": 10.9, "interband_onset_eV": null, "reflectance_percent": {"450 nm": 60, "550 nm": 58, "633 nm": 58, "650 nm": 58}, "permittivity_at_633_nm": {"ε1": 4.2, "ε2": 30}, "interband_ε2": {"0.5 eV": 24, "0.75 eV": 22, "1 eV": 21, "1.25 eV": 19, "1.5 eV": 20, "2 eV": 30, "3 eV": 24, "5 eV": 26}, "colour_CIELAB": {"L*": 81, "a*": 1, "b*": -1, "C*": 2}, "sunlight_absorbed_by_an_opaque_piece_percent": 35, "daylight_through_a_10_nm_film_percent": 15, "width_of_hyperbolic_range_eV": 0.0, "absorption_of_a_small_sphere_in_water_um2_per_um3": {"400 to 700 nm": 9.1, "700 to 1350 nm": 4.9}, "mean_interband_ε2_from_800_to_2500_nm": 20}, "ground_state": {"method": "r²SCAN", "program": "dft", "energy_above_hull_meV_per_atom": 3, "magnetic_order": "none"}, "notes_on_the_results": {"notes": ["The free electrons' plasma energy is 7.68 eV (7.8 along b, 7.7 at 3° from a and 7.6 nearly perpendicular to the ab plane). The mean ε₁ first rises through zero at 1.50 eV, but with an ε₂ of 22 that is too damped to count as a plasmon. The lowest zero that is sharp, or has little loss, is the plasmon at 10.90 eV.", "Up to 8 eV, the mean ε₂ of the transitions between bands has local peaks of 30 at 2.0 eV and 28 at 4.8 eV. It is already over 1 at 0.3 eV, the lowest energy that is looked at, so no onset is given. A clear window, in which it stays under 1 just above the plasmon, is looked for only where the plasmon lies under 5 eV.", "Between 0.5 and 5 eV, a small sphere of it in water absorbs with its most prominent peak at 1.45 eV, where its cross-section for each volume is 7.3 μm² per μm³ and ε is −3.1 + 21i for the polarisation that absorbs most. By 5 eV that cross-section has risen further, to 19. The sphere's plasmon needs ε₁ near −3.5 and a small ε₂.", "From 4.54 eV to 4.64 eV, ε₁ is negative for one polarisation and positive for another, and that is the widest of several such stretches. But to count as hyperbolic it has to be larger in size than ε₂ in both, and no such range is 0.05 eV wide. Within that stretch it comes nearest at 4.57 eV, where ε is −0.54 + 26i along b and 0.52 + 25i at 22° from a."]}, "run_times": {"this_property": ["r²SCAN single point with independent-particle optics (7 atoms, 576 k-points, 288-point k-mesh for the optics, 120 bands, k·p interpolation between the k-points): 3.9 min on 4 vCPUs (AMD EPYC)."]}}